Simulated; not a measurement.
{"formula": "LaP5", "space_group": "P2_1/m", "property": "dielectric response", "method": {"name": "r²SCAN perturbation theory, at 0 K", "program": "dft", "known_error": "In our tests against measurements, in r²SCAN, electronic permittivities of main-group and closed-shell compounds were typically 4% too high (65 crystals), and static ones under 20 were 4% off (85, mostly measured at room temperature)."}, "notes": ["In our tests on crystals that have gaps under 1.5 eV and no Pb or Bi, the electronic permittivity was up to 40% off.", "The indices and the reflectance, at normal incidence, hold well below the gap and above the vibrations, and the polarisability is by Clausius and Mossotti's relation. A single permittivity is a mean over directions, and the single index and the reflectance follow from the mean electronic permittivity. The principal indices are listed lowest first, and the birefringence is their spread.", "Tensors have x along a and y in the plane of a and b, and a Born tensor is that of the atom at its site's listed position, with a row for each direction of the field. An element's sites are numbered in the structure's order.", "The listed frequencies are harmonic, at Γ and transverse, with each degenerate set given once. Stability away from Γ wasn't calculated."], "caution": "Some of these results are doubtful; see the notes after them.", "structure": {"cell": {"a": 5.575, "b": 9.707, "c": 10.023, "beta": 104.26}, "sites": [["La", "2e", 0.1183, 0.25, 0.473], ["La", "2e", 0.1465, 0.25, 0.9951], ["P", "2e", 0.5623, 0.25, 0.344], ["P", "2e", 0.588, 0.25, 0.8557], ["P", "4f", 0.0848, 0.5337, 0.842], ["P", "4f", 0.1293, 0.5409, 0.361], ["P", "4f", 0.444, 0.5846, 0.8089], ["P", "4f", 0.4719, 0.5933, 0.3095]], "relaxed_in": "r²SCAN", "starting_structure": "a calculated one from the Materials Project"}, "values": {"static_permittivity": 16.1, "electronic_permittivity": 12.0, "ionic_permittivity": 4.02, "refractive_index": 3.47, "principal_refractive_indices": [3.343, 3.503, 3.558], "birefringence": 0.215, "reflectance_below_the_gap": 0.305, "electronic_polarisability_Å3_per_formula_unit": 24.7, "static_permittivity_tensor": [[15.0, 0, 0.1], [0, 16.0, 0], [0.1, 0, 17.2]], "electronic_permittivity_tensor": [[12.6, 0, -0.2], [0, 12.3, 0], [-0.2, 0, 11.2]], "born_charges_e": [{"site": "La1", "mean": 3.72, "tensor": [[3.54, 0, 0.08], [0, 3.75, 0], [-0.21, 0, 3.87]]}, {"site": "La2", "mean": 3.42, "tensor": [[2.89, 0, 0.5], [0, 3.2, 0], [-0.05, 0, 4.17]]}, {"site": "P1", "mean": -1.41, "tensor": [[-1.95, 0, 0.24], [0, -1.06, 0], [0.05, 0, -1.2]]}, {"site": "P2", "mean": -1.48, "tensor": [[-1.51, 0, 0.78], [0, -1.36, 0], [0.01, 0, -1.58]]}, {"site": "P3", "mean": -1.42, "tensor": [[-1.42, 0.17, 0.05], [0.38, -1.73, 0.52], [0.56, 0.39, -1.1]]}, {"site": "P4", "mean": -1.46, "tensor": [[-1.68, -0.1, 0.61], [0.14, -1.78, 0.39], [0.62, 0.18, -0.91]]}, {"site": "P5", "mean": 0.29, "tensor": [[0.96, 0.15, -0.62], [-0.08, 0.49, -0.72], [-0.53, -0.52, -0.58]]}, {"site": "P6", "mean": 0.46, "tensor": [[0.66, 0.11, -0.84], [0.04, 0.76, -0.98], [-0.55, -0.61, -0.04]]}], "infrared_active_frequencies_cm-1": [70, 80, 86, 110, 112, 114, 125, 138, 143, 175, 183, 202, 207, 211, 214, 239, 243, 248, 273, 280, 313, 378, 405, 408, 419, 436, 444, 449, 457, 457, 462, 467, 496], "permittivity_that_each_adds": [0.08, 0.02, 0.23, 0.01, 0.01, 1.65, 0.08, 0.31, 0.02, 0.27, 0.1, 0.03, 0.27, 0.43, 0.03, 0.0, 0.01, 0.02, 0.16, 0.0, 0.0, 0.0, 0.08, 0.0, 0.01, 0.0, 0.0, 0.01, 0.06, 0.01, 0.12, 0.0, 0.0], "other_optical_frequencies_cm-1": [34, 57, 67, 86, 86, 91, 99, 106, 116, 120, 138, 154, 159, 182, 190, 199, 214, 219, 228, 247, 251, 278, 285, 304, 383, 405, 412, 423, 430, 440, 451, 457, 458, 468, 469, 498], "highest_polar_longitudinal_frequency_cm-1": 496}, "ground_state": {"method": "r²SCAN", "program": "dft", "energy_above_hull_meV_per_atom": 0, "magnetic_order": "none"}, "notes_on_the_results": {"notes": ["The k-mesh may be coarse for the vibrations. It wasn't refined further, since a small error in their forces would change the static permittivity by under 4%.", "The least direct gap is only 0.31 eV in r²SCAN, whose gaps are usually too narrow, so the electronic permittivity and the figures that grow with it may be too large. In our tests r²SCAN's ε∞ was 7% above measurement in GaAs, but 29% in Cu₂O, whose band edge has d states.", "Of the 4.02 that the ions add to the mean permittivity, 1.65 comes from the vibration at 114 cm⁻¹ (kinetic energy 60% P and 40% La) and 0.43 from that at 211 cm⁻¹ (91% P). The lowest vibration that adds 0.1 or more is at 86 cm⁻¹ (93% P), and adds 0.23. The polar vibrations' mean frequency, weighted by what each adds and taken over inverse squares, is 135 cm⁻¹. That leaves out those under 80 cm⁻¹, which together add only 0.08.", "The lowest optical vibration's kinetic energy is 56% La and 44% P, and the highest one's 100% P.", "The structure's symmetry forbids piezoelectricity.", "The remaining notes are on the crystal's structure and ground state.", "In r²SCAN, a gap as narrow as this crystal's is often half the real one, or less."]}, "run_times": {"this_property": ["r²SCAN DFPT Γ-point phonons, permittivity and Born charges with their ground state (24 atoms, 72 k-points, further k-points of its own for the field's response): 5.7 min on 16 vCPUs (AMD EPYC)."]}}